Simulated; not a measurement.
{"formula": "ZrTiAs2", "space_group": "P-6m2", "property": "optical response and colour of a metal", "method": {"name": "r²SCAN", "program": "dft", "known_error": "In our tests on 21 metals, its reflectance near 633 nm missed the measured one by 4 percentage points in the median, but by 19 to 28 in copper, TiN and AuAl₂, and in an earlier test by 38 in VN."}, "notes": ["The spectrum is that of independent particles, without local fields or spin–orbit coupling. The free electrons' damping isn't calculated, but taken as 0.1 eV. The transitions between bands are smeared by 0.1 eV, and their lifetimes, which would smooth peaks and dips, are left out.", "A reflectance is a flat surface's at normal incidence, and the colour is that of its mirror reflection in daylight. They and ε are means over polarisations. The film is free-standing and has that mean ε, and the sunlight is AM1.5G. The sphere is far smaller than the wavelength, and a value for a range is a mean over photon energy. The dip is the lowest clear local minimum from 390 to 750 nm, and its place is only rough.", "The lowest plasmon is taken as the first energy at which ε₁ rises through zero with an ε₂ under 2, or under 5 if that zero is sharp. The strongest peak of energy loss can lie far higher. Over 8 eV ε₁ often grazes zero, so the plasmon can be many eV wide, and another zero could have counted. Its energy hasn't been tested against measurement."], "values": {"unscreened_plasma_energy_of_free_electrons_eV": 2.49, "least_unscreened_plasma_energy_over_polarisations_eV": 1.9, "polarisation_of_plasmon_and_onset": "across c", "lowest_plasmon_eV": 18.8, "interband_onset_eV": null, "reflectance_percent": {"450 nm": 42, "550 nm": 44, "633 nm": 48, "650 nm": 50}, "permittivity_at_633_nm": {"ε1": -0.25, "ε2": 15}, "dip_in_reflectance": {"wavelength_nm": 460, "reflectance_percent": 42}, "interband_ε2": {"0.5 eV": 56, "0.75 eV": 45, "1 eV": 36, "1.25 eV": 32, "1.5 eV": 24, "2 eV": 14, "3 eV": 13, "5 eV": 9.1}, "plasmonic_quality_−ε1/ε2_at_633_nm": 0.02, "colour_CIELAB": {"L*": 73, "a*": 2, "b*": 3, "C*": 3}, "sunlight_absorbed_by_an_opaque_piece_percent": 47, "daylight_through_a_10_nm_film_percent": 33, "width_of_hyperbolic_range_eV": 0.0, "absorption_of_a_small_sphere_in_water_um2_per_um3": {"400 to 700 nm": 15, "700 to 1350 nm": 5.7}, "mean_interband_ε2_from_800_to_2500_nm": 38}, "structure": {"cell": {"a": 3.741, "c": 12.456}, "sites": [["Zr", "2g", 0, 0, 0.3605], ["Ti", "2h", "1/3", "2/3", 0.1264], ["As", "1a", 0, 0, 0], ["As", "1d", "1/3", "2/3", 0.5], ["As", "2i", "2/3", "1/3", 0.2338]], "relaxed_in": "r²SCAN", "starting_structure": "a calculated one from the Open Quantum Materials Database"}, "ground_state": {"method": "r²SCAN", "program": "dft", "energy_above_hull_meV_per_atom": 10, "magnetic_order": "none"}, "notes_on_the_results": {"notes": ["The free electrons' plasma energy is 2.49 eV (2.7 across c and 1.9 along c). The plasmon is given for light polarised across c, where the crystal conducts best. That polarisation's ε₁ first rises through zero at 0.50 eV, but with an ε₂ of 59 that is too damped to count as a plasmon. The lowest zero that is sharp, or has little loss, is the plasmon at 18.80 eV.", "For light polarised across c, the ε₂ of the transitions between bands is already over 1 at 0.3 eV, the lowest energy that is looked at, so no onset is given. A clear window, in which it stays under 1 just above the plasmon, is looked for only where the plasmon lies under 5 eV.", "At 633 nm, by axis, ε is 2.0 + 13i across c and −4.7 + 18i along c. Depending on the polarisation, it reflects 44% across c and 58% along c, a contrast of 14 points.", "The absorption of a small sphere of it in water has no strong, clear peak between 0.5 and 5 eV, but rises to 52 μm² per μm³ by 5 eV. The sphere's plasmon needs ε₁ near −3.5 and a small ε₂.", "From 1.35 eV to 2.64 eV, ε₁ is negative for one polarisation and positive for another, and that is the widest of several such stretches. But to count as hyperbolic it has to be larger in size than ε₂ in both, and no such range is 0.05 eV wide. Within that stretch it comes nearest at 2.02 eV, where ε is 2.8 + 12i across c and −4.0 + 17i along c."]}, "run_times": {"this_property": ["r²SCAN single point with independent-particle optics (8 atoms, 576 k-points, 121 bands, k·p interpolation between the k-points): 2.2 min on 4 vCPUs (Intel Xeon)."]}}